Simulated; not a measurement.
{"formula": "AgGeSeS2", "space_group": "C2/m", "property": "magnetic moments under pressure", "method": {"name": "r²SCAN+rVV10, from cells of slightly less and more volume with the shape and atoms relaxed, at 0 K", "program": "dft", "known_error": "In our tests of r²SCAN on three strongly magnetic metals, the net moment's fall with pressure was within 12% of the measured one in two of them, but three times too small in YFe₂, and in 29 crystals whose d ln m/d ln V was 1 or more, another meta-GGA found no magnetic order in half, and typically differed by a factor of two in the rest."}, "notes": ["Its molecules, chains or layers are only weakly bound to one another, so the modulus, and any slope per GPa, is rough."], "caution": "Some of these results are doubtful; see the notes after them.", "values": {"log_moment_slope_with_log_volume": null, "hydrostatic_bulk_modulus_GPa": 21.9}, "structure": {"cell": {"a": 13.142, "b": 3.537, "c": 9.957, "beta": 93.7}, "sites": [["Ag", "4i", 0.1113, 0, 0.4289], ["Ge", "4i", 0.4132, 0, 0.2092], ["Se", "4i", 0.4075, 0, 0.7628], ["S", "4i", 0.142, 0, 0.916], ["S", "4i", 0.3387, 0, 0.4026]], "relaxed_in": "r²SCAN+rVV10", "starting_structure": "a calculated one from the Open Quantum Materials Database"}, "ground_state": {"method": "r²SCAN+rVV10", "program": "dft", "energy_above_hull_meV_per_atom": 86, "magnetic_order": "ferromagnetic", "kind_of_order_is_decided_in_this_method": false}, "notes_on_the_results": {"notes": ["With 2% less and more volume (steps of 0.02 in ln V), and the shape and atoms relaxed, in the same magnetic order, the pressure changes by +0.48 and −0.40 GPa, which is a bulk modulus of 21.9 GPa. Each 1% of volume changes a by 0.56%, b by 0.05% and c by 0.40%, and the angles too.", "The integral of the spin density's size, which is 0.10 μB per atom, changes by −7.77% when squeezed and by +3.69% when stretched. Those make no single slope, as where the spin state changes. The squeezed side alone gives a d ln m/d ln V of 3.88 and the stretched side 1.85, and neither counts as a result.", "The remaining notes are on the crystal's structure and ground state.", "The crystal's relaxation moved far from the starting structure.", "The magnetic order is undecided, since a rougher run with opposed spins, which are slight within the atomic spheres, ended near or below parallel spins and wasn't followed up. DFT often gives a metal weak moments that the real one lacks, so this one's may not be real."]}, "run_times": {"this_property": ["r²SCAN+rVV10 relaxation in a fixed cell, 7 runs (10 atoms, 400 k-points, spin-polarised): from 25 s (1 step) to 75 s (6 steps) on 16 vCPUs (AMD EPYC), summing to 6.4 min."]}}